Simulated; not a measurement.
{"material": "amorphous Sb₅₃Te₂₆Se₂₁", "family": "infrared chalcogenide glasses", "design": {"base": "Sb", "second": "Te", "second_percent": 26, "third": "Se", "third_percent": 21, "fourth": null, "fourth_percent": 0}, "nominal_atomic_percent": {"Sb": 53.0, "Se": 21.0, "Te": 26.0}, "method": "One cell of this glass, which learned potentials quenched from the melt and DFT then relaxed. One cell's values scatter about the glass's. The melts were cooled under a load, which was chosen to bring six trial glasses near their measured densities. So fast a quench leaves more disorder than a real glass has, and the composition may really crystallise or unmix. VASP then calculated the cells in r²SCAN+rVV10 at one k-point, without spin. A cell counts as relaxed if no force is over 0.15 eV/Å. A learned potential proposes how the ions follow a strain or a field, and directions in which it slides are pinned. That can leave one cell's modulus a fifth too high. The moduli are Voigt's averages, an upper bound. Neighbours are counted within 0.4 Å of the sum of their covalent radii but not across four-membered rings, and their means are over the atoms. The mean bond length averages each kind of bond's median. The formation energy is from the elements' crystals and molecules, whose runs had their own cutoff and k-meshes, with no correction. The electrons' responses are plain r²SCAN's. The spectrum is of independent electrons on a finer mesh, with the empty bands raised by HSE06's shift. Tauc's line is fitted where α is 100,000 to 400,000 per cm. The index is at 1550 nm, from that spectrum alone. The index leaves out the defects' absorption, below the Tauc gap or under 0.25 eV in r²SCAN. A nearly gapless cell's index can be a fifth from the others'.", "check_against_measurements": {"summary": "Against measurements on chalcogenide films and glasses, this method's mean error, and its root-mean-square error in a change, were: density 3% low and 4% (32 cases, and 1 with no value); Young's modulus 14% low and 20% (32 cases); index 7% high and 11% (18 cases); dielectric constant κ 4% high and 24% (8 cases, and 2 with no value); Tauc gap 22% low and 29% (27 cases). Over amorphous materials of all sorts, they were 1% high and 2% for 50 bond lengths, and 1% high and 13% for 53 coordination numbers. Between like materials the Tauc gap did no better than predicting no change. There were too few cases to judge dielectric constant κ. No formation energy or thermal conductivity was compared.", "properties": {"density": {"bar": "met", "least_change_taken_as_resolved": "10%"}, "Young's modulus": {"bar": "missed, with an error in a change of 20%, against a bar of 13% and 44% for predicting no change", "least_change_taken_as_resolved": "22%"}, "refractive index": {"bar": "missed, with an error in a change of 11%, against a bar of 3.5% and 22% for predicting no change", "least_change_taken_as_resolved": "13%"}, "mean bond length": {"bar": "missed, with an error in a change of 2.7% among films, against a bar of 2% and 22% for predicting no change", "least_change_taken_as_resolved": "4%"}, "mean coordination number": {"bar": "missed, with an error in a change of 13% (15% among films), against a bar of 10% and 69% for predicting no change", "least_change_taken_as_resolved": "17%"}}, "failed": {"Tauc gap, between like materials": "an error in a change of 29%, against a bar of 9% and 24% for predicting no change"}}, "atoms_in_the_cell": {"Sb": 52, "Se": 21, "Te": 26}, "density_g_per_cm3": 5.701, "youngs_modulus_gpa": 21.863, "mean_coordination": 2.667, "mean_bond_length_angstrom": 2.808, "formation_energy_ev_per_atom": -0.024, "refractive_index": 4.762, "tauc_gap_ev": 0.684, "bulk_modulus_gpa": 19.287, "shear_modulus_gpa": 8.338, "hse06_gap_between_levels_at_gamma_ev": 0.701, "failures": ["It gave no response to a field. Its ε∞ was very uneven or far too large, as a level in the gap can make it, and is left out."], "structure_from_the_learned_potential": {"cubic_cell_side_angstrom": 14.593, "positions_angstrom": {"Sb": [[3.335, 5.059, 11.998], [2.219, 0.371, 10.649], [0.638, 9.608, 10.139], [0.137, 9.204, 13.995], [0.132, 13.296, 11.76], [4.145, 6.432, 7.946], [7.799, 9.548, 14.009], [1.834, 3.154, 4.042], [13.532, 1.509, 9.508], [13.222, 6.869, 1.334], [9.951, 8.792, 3.503], [3.072, 13.554, 3.497], [13.314, 9.346, 5.24], [11.589, 4.103, 12.357], [9.592, 9.36, 10.765], [9.248, 6.242, 2.241], [5.968, 10.901, 7.785], [1.766, 11.001, 12.406], [14.153, 5.023, 13.186], [4.552, 3.264, 3.015], [6.218, 0.5, 5.303], [6.377, 6.45, 1.808], [11.676, 4.264, 4.526], [8.858, 11.838, 5.172], [2.044, 2.058, 0.088], [13.942, 13.335, 5.902], [14.573, 14.378, 14.403], [5.738, 13.093, 12.185], [6.281, 2.405, 13.97], [7.61, 13.129, 1.327], [2.77, 7.648, 10.306], [1.953, 11.181, 8.042], [11.95, 12.983, 0.284], [12.259, 4.132, 9.526], [2.809, 2.479, 6.66], [4.624, 9.695, 11.308], [13.561, 7.731, 11.759], [11.507, 4.522, 1.652], [8.144, 6.253, 11.783], [1.328, 2.943, 12.04], [2.509, 6.978, 2.568], [12.084, 12.158, 9.779], [14.447, 5.718, 6.905], [9.717, 0.349, 3.33], [9.513, 0.658, 10.856], [7.875, 0.079, 13.298], [9.217, 6.012, 7.676], [14.55, 10.78, 2.409], [6.856, 3.14, 9.154], [7.817, 2.556, 3.235], [5.442, 9.108, 4.462], [8.586, 14.355, 6.804]], "Se": [[11.576, 14.573, 8.574], [9.047, 4.515, 4.607], [8.265, 3.403, 0.799], [5.677, 6.437, 4.328], [9.406, 11.297, 0.922], [7.009, 5.839, 9.078], [12.284, 11.399, 6.618], [3.877, 11.937, 9.61], [11.863, 9.067, 1.737], [4.117, 9.285, 6.777], [6.924, 9.007, 1.837], [2.37, 5.662, 6.144], [11.343, 7.64, 5.397], [3.95, 0.397, 12.614], [6.619, 9.262, 9.664], [3.142, 9.431, 3.006], [0.595, 13.371, 8.295], [0.017, 8.378, 7.23], [9.923, 10.973, 8.784], [0.026, 6.946, 3.537], [7.813, 3.681, 12.054]], "Te": [[10.681, 0.865, 0.683], [9.727, 3.23, 8.143], [1.339, 11.492, 4.903], [14.475, 3.666, 1.113], [9.733, 7.285, 14.086], [1.796, 12.429, 0.904], [10.295, 12.792, 11.97], [5.796, 7.333, 12.942], [14.419, 2.355, 6.807], [0.409, 5.345, 9.648], [5.961, 3.23, 6.38], [2.311, 7.466, 14.361], [8.016, 9.336, 6.335], [0.839, 0.633, 3.318], [12.301, 1.391, 12.438], [11.941, 10.027, 12.304], [3.894, 4.407, 0.475], [3.717, 14.279, 6.426], [11.026, 7.107, 9.613], [6.306, 12.198, 4.006], [5.434, 11.731, 0.065], [11.878, 1.489, 4.752], [12.433, 12.534, 3.07], [7.203, 14.318, 9.273], [3.943, 3.901, 9.513], [4.961, 0.743, 1.78]]}}, "structure_relaxed_by_dft": {"cubic_cell_side_angstrom": 14.878, "positions_angstrom": {"Sb": [[3.628, 4.47, 12.386], [2.484, 0.293, 10.985], [0.535, 9.856, 10.277], [0.158, 9.53, 14.271], [0.241, 13.573, 11.966], [4.121, 6.846, 8.339], [7.908, 9.426, 14.183], [1.927, 3.215, 4.279], [13.785, 1.227, 9.898], [13.502, 7.11, 1.359], [10.208, 8.945, 3.618], [3.149, 13.909, 3.412], [13.587, 9.577, 5.305], [11.847, 4.141, 12.361], [9.772, 9.329, 10.875], [9.495, 6.361, 2.459], [6.071, 10.951, 7.801], [1.794, 11.189, 12.524], [14.381, 5.16, 13.221], [4.653, 3.222, 3.185], [6.376, 0.666, 5.368], [6.704, 6.55, 1.699], [12.116, 4.356, 4.467], [9.027, 12.14, 5.216], [1.747, 1.926, 0.008], [14.284, 13.465, 6.165], [14.748, 14.587, 14.632], [5.975, 13.397, 12.454], [5.769, 2.799, 13.821], [7.75, 13.631, 1.305], [2.625, 7.879, 10.686], [2.065, 11.275, 8.278], [11.795, 13.089, 0.437], [12.722, 3.951, 9.588], [2.751, 2.389, 6.939], [4.637, 9.963, 11.371], [13.727, 7.986, 12.207], [11.734, 4.728, 1.604], [8.187, 6.312, 12.026], [1.324, 2.735, 12.134], [2.519, 7.194, 2.537], [12.153, 12.336, 10.274], [0.01, 6.02, 7.035], [9.97, 0.526, 3.479], [9.604, 0.635, 11.131], [7.811, 0.478, 13.484], [9.463, 6.038, 7.911], [0.075, 11.166, 2.545], [7.055, 3.162, 9.311], [8.08, 2.781, 3.354], [5.557, 9.231, 4.325], [8.704, 14.623, 6.916]], "Se": [[11.827, 14.611, 8.854], [9.485, 4.692, 4.712], [8.267, 3.521, 0.958], [5.774, 6.565, 4.152], [9.585, 11.764, 1.095], [7.196, 5.852, 9.204], [12.647, 11.522, 6.843], [4.005, 12.097, 9.811], [12.028, 9.234, 1.76], [4.197, 9.513, 6.592], [7.279, 9.198, 1.81], [2.556, 5.904, 6.446], [11.631, 7.85, 5.522], [3.958, 0.111, 13.091], [6.58, 9.263, 9.679], [3.32, 9.639, 2.893], [0.883, 13.59, 8.345], [14.862, 8.596, 7.339], [10.173, 11.091, 9.039], [0.046, 7.135, 3.546], [7.853, 3.775, 12.377]], "Te": [[10.899, 0.877, 0.85], [9.952, 3.274, 8.302], [1.4, 11.736, 4.997], [14.715, 3.87, 0.896], [9.786, 7.199, 14.374], [1.845, 12.78, 0.891], [10.22, 13.051, 12.309], [5.883, 7.513, 13.212], [14.792, 2.115, 7.194], [0.293, 5.676, 9.798], [6.183, 3.286, 6.573], [2.178, 7.605, 14.602], [8.233, 9.65, 6.396], [0.913, 0.765, 3.414], [12.372, 1.395, 12.715], [11.831, 10.032, 12.757], [4.056, 4.632, 0.834], [3.89, 14.586, 6.419], [11.298, 7.155, 9.833], [6.562, 12.52, 3.88], [5.755, 12.031, 0.036], [12.111, 1.616, 4.939], [12.89, 12.961, 3.106], [7.359, 14.614, 9.381], [4.159, 4.149, 9.659], [4.839, 0.795, 1.748]]}}, "run_times": ["melt and quench on a learned NEP in LAMMPS, and an anneal on PET-MAD-S 1.6, 6 runs (99 to 101 atoms): 640 to 1,276 s each on 4 vCPUs (AMD EPYC, Intel Xeon).", "r²SCAN+rVV10 relaxation in VASP, 6 runs (99 to 101 atoms): 903 to 3,785 s each on 16 vCPUs (AMD EPYC, Intel Xeon).", "r²SCAN response to a field in VASP, 3 runs (99 to 101 atoms): 4,067 to 4,392 s each on 16 vCPUs (AMD EPYC).", "r²SCAN+rVV10 force constants in VASP, 3 runs (99 to 101 atoms): 530 to 702 s each on 16 vCPUs (AMD EPYC, Intel Xeon).", "r²SCAN+rVV10 elastic constants in VASP, 6 runs (99 to 101 atoms): 932 to 2,011 s each on 16 vCPUs (AMD EPYC, Intel Xeon).", "HSE06 levels in VASP, 4 runs (99 to 101 atoms): 142 to 307 s each on 16 vCPUs (AMD EPYC, Intel Xeon).", "r²SCAN optical spectrum in VASP, 4 runs (99 to 101 atoms): 467 to 962 s each on 16 vCPUs (AMD EPYC, Intel Xeon).", "r²SCAN response to a field in VASP, with no result: 6,568 s on 16 vCPUs (AMD EPYC)."]}